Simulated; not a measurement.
{"formula": "TaBrCl4", "space_group": "P-1", "property": "refractive index and optical absorption", "method": {"name": "r²SCAN+rVV10 by independent particles, moved to HSE06's gap, without excitons, local fields, phonons or spin–orbit coupling", "program": "dft", "known_error": "In our tests on three crystals of molecules or rare-gas atoms the refractive index was 6 to 9% too high, partly because their relaxed cells are denser than the measured ones."}, "notes": ["The onsets rest on HSE06's gap, which is too narrow in such crystals, and leave out excitons, which lower a real edge and so take back much of that error, or reverse it. In our two tests, that gap lay 0.3 and 0.4 eV above the measured edge of absorption.", "Coordinates of k are in the reciprocal axes of the conventional cell.", "The remaining notes are on the crystal's structure and ground state.", "In a crystal of molecules, the gap in r²SCAN+rVV10 was typically 35 to 45% narrower than by G₀W₀ in our tests."], "caution": "Some of these results are doubtful; see the notes after them.", "values": {"refractive_index_at_long_wavelengths": 2.06, "electronic_permittivity": 4.23, "refractive_index_at_589_nm": 2.15, "refractive_index_at_589_nm_by_polarisation": {"at 40° from c": 2.09, "at 46° from a": 2.15, "at 25° from b": 2.21}, "birefringence_at_long_wavelengths": 0.09, "birefringence_at_589_nm": 0.12, "abbe_number": 15, "onset_of_direct_absorption_at_1_per_μm_eV": 3.65, "onset_above_band_gap_eV": 0.08, "onset_of_direct_absorption_at_10_per_μm_eV": 3.96, "direct_absorption_at_589_nm_per_μm": 0, "efficiency_of_an_ideal_solar_cell_0.5_μm_thick_by_direct_absorption_percent": 0.7}, "structure": {"cell": {"a": 6.179, "b": 6.762, "c": 9.275, "alpha": 108.75, "beta": 90.9, "gamma": 115.63}, "sites": [["Ta", "2i", 0.1104, 0.2262, 0.2285], ["Br", "2i", 0.2611, 0.1923, 0.9534], ["Cl", "2i", 0.0727, 0.8114, 0.5655], ["Cl", "2i", 0.1116, 0.6118, 0.8459], ["Cl", "2i", 0.3056, 0.0097, 0.2507], ["Cl", "2i", 0.4482, 0.5778, 0.3387]], "relaxed_in": "r²SCAN+rVV10", "starting_structure": "a calculated one from the Open Quantum Materials Database"}, "ground_state": {"method": "r²SCAN+rVV10", "program": "dft", "energy_above_hull_meV_per_atom": 2, "magnetic_order": "none"}, "notes_on_the_results": {"notes": ["Every transition is moved up by 0.84 eV, which makes the least direct gap 3.61 eV, as in HSE06. The band gap in HSE06 is 3.56 eV, and without phonons nothing is absorbed between the two.", "The transition across r²SCAN+rVV10's least direct gap, at a point near k = (0.15, 0.09, −0.25), is weak: its Kane energy 2|p|²/m is 0.02 eV, as a mean over polarisations. The first transition at that point whose mean Kane energy is 1 eV or more lies 0.89 eV higher.", "Some polarisation reaches 1 per μm at 3.62 eV, and at 3.80 eV all of them do, a spread of 0.18 eV. The first polarisation lies nearly perpendicular to the ab plane and the last at 31° from b, 79° apart.", "Up to 11 eV, the mean ε₂, smoothed by 0.1 eV, has peaks of 7.3 at 4.8 eV, 3.9 at 7.0 eV, 3.3 at 8.2 eV and 3.1 at 9.0 eV.", "Spin–orbit coupling, which is left out, narrows the least direct gap by 0.14 eV, and may move the onsets by as much."]}, "run_times": {"this_property": ["HSE06 single point with band energies (12 atoms, 32 k-points, bands at 3 k-points): 18 s on 16 vCPUs (Intel Xeon).", "r²SCAN+rVV10 single point with independent-particle optics (12 atoms, 60 k-points, 117 bands, k·p interpolation between the k-points): 43 s on 16 vCPUs (Intel Xeon).", "r²SCAN+rVV10 single point with independent-particle optics (12 atoms, 60 k-points, 1 k-point for the optics, 36 empty bands): 20 s on 16 vCPUs (Intel Xeon).", "Together these used 22 vCPU-minutes."]}}